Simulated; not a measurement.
{"formula": "LaH2", "space_group": "Fm-3m", "property": "relaxed structure and ground state", "method": {"name": "r²SCAN+D4", "program": "dft", "in_general": "The crystal is relaxed with density functional theory in a plane-wave PAW code, using r²SCAN+D4, with spin. That is r²SCAN, a meta-GGA functional, with the D4 correction for dispersion forces. DFT starts from a learned potential's guess (PET-MAD or PET-OMat) where that lies near the starting structure, and from the starting structure too where the guess goes far. A few collinear magnetic orders are tried wherever a moment survives, and the relaxation keeps the starting symmetry unless such an order lowers it. All this is at 0 K, for perfectly ordered crystals, without zero-point energy, spin–orbit coupling or a Hubbard U. D4 adds an attraction between pairs of atoms, whose strength goes by their elements, their numbers of neighbours and their estimated charges, and a term for triples. For many elements the pairs' strength can change abruptly with the number of neighbours, which put steps of up to 40 meV per atom in the energies of their measured crystals as we scaled the cells. Such steps turned up with Be, Na, Mg, K, Ca, Cr, Mn, Fe, Co, Ni, Rb, Sr, Tc, Ru, Pd, In, Sn, Cs, Ba, Eu, Re, Os, Tl and Pb, though seldom with some of them. Smaller ones, of up to about 7 meV per atom, also turned up with some of the other elements, most often Mo and W."}, "structure": {"cell": {"a": 5.636}, "sites": [["La", "4a", 0, 0, 0], ["H", "8c", 0.25, 0.25, 0.25]], "relaxed_in": "r²SCAN+D4", "starting_structure": "a measured one from the Crystallography Open Database", "before_relaxation": {"space_group": "Fm-3m", "cell": {"a": 5.658}, "sites": [["La", "4a", 0, 0, 0], ["H", "8c", 0.25, 0.25, 0.25]]}}, "values": {"volume_Å3_per_atom": 14.92, "density_g_per_cm3": 5.23, "formation_energy_eV_per_atom": -0.796, "band_gap_eV": 0.0, "magnetic_order": "none"}, "measured": ["Measured at an unlisted temperature: a = 5.658 Å (Zeitschrift für Physikalische Chemie (Frankfurt Am Main) 114, 45, 1979; COD 1538926). The relaxed volume is 1.2% smaller."], "notes_on_the_results": {"notes": ["Relaxed LaH₂: space group Fm-3m, 3 atoms in the primitive cell, 14.92 Å³ per atom, 5.23 g/cm³", "Neighbours: La has 8 H at 2.44 Å and 12 La at 3.99 Å [LaH₈ cube]. H has 4 La at 2.44 Å.", "Formation energy: −0.796 eV per atom, from double hcp La (space group P6_3/mmc) and H₂ molecules.", "Magnetism: no moments. No lower state came from starting with parallel spins.", "Band gap (r²SCAN+D4): none, so it is a metal. The density of states at the Fermi level, averaged over about 0.1 eV, is 0.30 per eV per atom."]}, "run_times": {"this_calculation": ["r²SCAN+D4 single point, 4 runs (3 atoms): from 4 s (9×9×9 k-mesh, spin-polarised, light settings) to 5 s (6×6×6 k-mesh, spin-polarised) on 4 vCPUs, summing to 17 s.", "r²SCAN+D4 relaxation, 2 runs (3 atoms, 5 steps): 5 s (9×9×9 k-mesh) and 9 s (17×17×17 k-mesh) on 4 vCPUs (Intel Xeon).", "r²SCAN+D4 single point with band energies (3 atoms, 1,024 k-points, bands at 177 k-points): 5 s on 4 vCPUs (Intel Xeon).", "Together these used 2.4 vCPU-minutes."]}}